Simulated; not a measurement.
{"formula": "SrAu3Sn", "space_group": "I4mm", "property": "relaxed structure and formation energy", "method": {"name": "r²SCAN", "program": "dft", "known_error": "On alloys and other crystals with few anions or none in our tests, it missed measured formation enthalpies by 0.05 eV per atom and volumes by 1.5% on average. Its competing phases and elements may have used any of our builds. Put on one zero, their energies agreed within 0.13 meV per atom in nine of ten, but about one magnetic run in fifty ended in another state."}, "notes": ["A learned potential took the relaxation's first steps, and DFT finished it. No distortion of lower symmetry was looked for, except any that an order of spins or orbitals brings, so the crystal may be unstable against one.", "The values with spin–orbit coupling rest on a further run, with no atom moved. All the others leave it out.", "The hull is built from a list of measured and predicted phases of these elements, in the same method. Most of those were relaxed by a learned potential and then loosely by DFT, which in a few left the potential's cell as it was.", "In our tests the cohesive energies of 22 transition metals missed by 0.4 eV per atom on average, and a compound carries its elements' errors in proportion.", "The states at the Fermi level are averaged over about 0.1 eV.", "A label such as Au1 counts that element's sites, in the structure's order.", "The formation energy is relative to fcc Sr (ferromagnetic in r²SCAN, unlike the real metal; the moments lower that metal by about 8 meV per Sr atom), fcc Au and grey Sn.", "r²SCAN puts grey tin, the reference for Sn, about 0.1 eV per atom too far below white tin, the metal (against the real difference in Mehl et al., arXiv:2010.07168). So a metal's formation energy can be about 0.1 eV too high for each Sn atom, as our fit to measured intermetallics also finds, with a wide scatter. That changes its energy above the hull only where elemental Sn is a competing phase."], "caution": "Some of these results are doubtful; see the notes after them.", "structure": {"cell": {"a": 5, "c": 9.781}, "sites": [["Sr", "2a", 0, 0, 0], ["Au", "2a", 0, 0, 0.3662], ["Au", "4b", 0, 0.5, 0.243], ["Sn", "2a", 0, 0, 0.6361]], "relaxed_in": "r²SCAN", "before_relaxation": {"source": "a calculated one from the Alexandria database", "space_group": "I4mm", "cell": {"a": 5.026, "c": 9.971}, "sites": [["Sr", "2a", 0, 0, 0], ["Au", "2a", 0, 0, 0.3681], ["Au", "4b", 0, 0.5, 0.2445], ["Sn", "2a", 0, 0, 0.6348]]}}, "values": {"formation_energy_eV_per_atom": -0.531, "energy_above_hull_meV_per_atom": 36, "cohesive_energy_eV_per_atom": 3.6, "band_gap_eV": 0.0, "states_at_fermi_level_per_eV_per_atom": 0.43, "unenhanced_sommerfeld_coefficient_mJ_per_K2_per_mol_of_atoms": 1.02, "density_g_per_cm3": 10.83, "volume_Å3_per_atom": 24.45, "magnetic_order": "none", "formation_energy_with_spin_orbit_eV_per_atom": -0.532, "band_gap_with_spin_orbit_eV": 0.0, "states_at_fermi_level_with_spin_orbit_per_eV_per_atom": 0.41, "dimensions_of_bonding": 3, "is_polar": true, "nearest_neighbours_Å": {"Au–Sn": 2.64, "Sr–Au": 3.45}, "neighbours": {"Sr": "13 Au at 3.45 to 3.77 Å and 5 Sn (1 at 3.56 and 4 at 3.78 Å)", "Au1": "1 Sn at 2.64 Å, 4 Au at 2.78 Å and 5 Sr (1 at 3.58 and 4 at 3.77 Å)", "Au2": "2 Sn at 2.71 Å, 2 Au at 2.78 Å and 4 Sr (2 at 3.45 and 2 at 3.55 Å) [4 more Au at 3.54 Å]", "Sn": "5 Au (1 at 2.64 and 4 at 2.71 Å) and 5 Sr (1 at 3.56 and 4 at 3.78 Å)"}, "lowest_mixture_of_other_formulas": [{"formula": "Sr3Au8Sn3", "space_group": "Pnnm", "share_of_atoms": 0.56, "formation_energy_eV_per_atom": -0.597, "structure_is_from": "the Materials Project"}, {"formula": "SrAu5", "space_group": "P6/mmm", "share_of_atoms": 0.24, "formation_energy_eV_per_atom": -0.482, "structure_is_from": "the Materials Project"}, {"formula": "SrAu2Sn2", "space_group": "P4/nmm", "share_of_atoms": 0.2, "formation_energy_eV_per_atom": -0.585, "structure_is_from": "the Materials Project"}], "energy_above_that_mixture_meV_per_atom": 36}, "notes_on_the_results": {"notes": ["Another structure of this formula, one built by analogy with a form of SrAu₃Ge, in space group P4/nmm, lies 2 meV per atom above the crystal, which counts as a tie, and has nearly the same volume.", "No lower state came from starting with parallel spins."]}, "run_times": {"relaxation_and_ground_state": ["The learned potential PET-MAD, first guess at the structure, which DFT may not use (5 atoms): 13 s on 4 vCPUs (AMD EPYC).", "r²SCAN single point, 5 runs (5 atoms): from 8 s (245 k-points, spin-polarised, light settings) to 21 s (800 k-points) on 4 vCPUs, summing to 68 s.", "r²SCAN relaxation (5 atoms, 400 k-points, 7 steps): 17 s on 4 vCPUs (AMD EPYC).", "r²SCAN single point with band energies (5 atoms, 400 k-points, bands at 199 k-points): 37 s on 4 vCPUs (Intel Xeon).", "r²SCAN single point with density of states (5 atoms, 147 k-points, 1,176-point k-mesh for the density of states): 13 s on 4 vCPUs (AMD EPYC).", "r²SCAN+SOC single point with density of states (5 atoms, 147 k-points, 1,176-point k-mesh for the density of states): 12 s on 16 vCPUs (AMD EPYC).", "Together these used 13 vCPU-minutes."]}}